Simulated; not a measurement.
{"formula": "Sr2GaTaO6", "space_group": "Fm-3m", "property": "spin–orbit splittings at the band edges", "method": {"name": "r²SCAN with spin–orbit coupling", "program": "our DFT code", "known_error": "In our tests on 11 semiconductors with no atom heavier than tellurium, r²SCAN's split-off energies were typically 5% under the measured ones (in Carrier and Wei, arXiv:cond-mat/0403409), while its gaps are usually too narrow, and its spin splittings have had only one test against measurement (Sakano et al., arXiv:1205.3005)."}, "notes": ["The bands, and so the gap, were made self-consistent with spin–orbit coupling, with no atom moved.", "The crystal has an inversion, which with time reversal keeps every level twofold, so no band's spins are split.", "The remaining notes are on the crystal's structure and ground state.", "A measured crystal that otherwise matches it is reported with a distortion to a lower symmetry, which the calculated one lacks.", "In a wide-gap oxide of Ti, V, Nb, Ta, Mo or W, the gap in r²SCAN is typically 0 to 15% below the measured edge of absorption, by our tests.", "With spin–orbit coupling a gap in r²SCAN is usually too narrow, so it needn't be nearer the real one than the gap without."], "structure": {"cell": {"a": 7.892}, "sites": [["Sr", "8c", 0.25, 0.25, 0.25], ["Ga", "4a", 0, 0, 0], ["Ta", "4b", 0.5, 0.5, 0.5], ["O", "24e", 0.2498, 0, 0]], "relaxed_in": "r²SCAN", "starting_structure": "a calculated one from the Open Quantum Materials Database"}, "values": {"r²SCAN_gap_without_the_coupling_eV": 4.51, "r²SCAN_gap_with_the_coupling_eV": 4.4, "valence_top_at": "Γ", "conduction_bottom_at": "Γ", "valence_split_off_energy_eV": 0.018, "valence_spin_splitting_meV": 0, "valence_spin_splitting_coefficient_α_eV_Å": 0, "conduction_split_off_energy_eV": 0.35, "conduction_spin_splitting_meV": 0, "conduction_spin_splitting_coefficient_α_eV_Å": 0}, "ground_state": {"method": "r²SCAN", "program": "our DFT code", "energy_above_hull_meV_per_atom": 0, "magnetic_order": "none"}, "repeats": [{"of": "a study of the band edges with spin–orbit coupling", "report": ["VASP calculated the crystal again in r²SCAN with spin–orbit coupling, self-consistently and with no atom moved. VASP's levels were taken at the k-points of our DFT code's edges. The bands without the coupling are our DFT code's.", "Band gap with the coupling: 4.38 eV, direct, at Γ.", "Without the coupling, the valence edge at Γ is a threefold level. With it, the edge there is fourfold, counting spins, and a twofold level lies 18 meV lower, which is the split-off energy.", "Without the coupling, the conduction edge at Γ is a threefold level. With it, the edge there is fourfold, counting spins, and a twofold level lies 345 meV higher, which is the split-off energy.", "The crystal has an inversion, which with time reversal keeps every level twofold, so no band's spins are split."]}], "notes_on_the_results": {"notes": ["Without the coupling, the valence edge at Γ is a threefold level. With it, the edge there is fourfold, counting spins, and a twofold level lies 18 meV lower, which is the split-off energy.", "Without the coupling, the conduction edge at Γ is a threefold level. With it, the edge there is fourfold, counting spins, and a twofold level lies 354 meV higher, which is the split-off energy."]}, "run_times": {"this_property": ["Our DFT code, r²SCAN+SOC single point with band energies (10 atoms, 4×4×4 k-mesh, with a search for the band edges over many further k-points): 6 s on 16 vCPUs (AMD EPYC)."]}}